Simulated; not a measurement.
{"series": "Core levels after adsorption of compounds of Zr on bare TiN(100)", "what_changes": "the ligands", "about": "These values are gathered from the members' own records, and the series may have further members that aren't given here. A pair of members is compared in the methods that have both. The methods disagree on it if two put it in opposite orders, each by more than any stated margin, and it's otherwise too close to tell if one is within that margin. Signs are counted likewise. A percentage is null where the mean size is within the margin. Agreement between methods doesn't show that they're right.", "quantities": [{"quantity": "Zr 3d5/2 binding energy from the Fermi level, in eV", "methods_and_checks": ["Plane-wave PAW DFT in VASP 6.6.1, as the difference of total energies with and without a core hole, corrected on a surface for the hole's periodic images. Each functional takes the same structure, which r²SCAN+rVV10 in our DFT code relaxed, mostly from a learned potential's proposal. Each element's binding energies are tied to one measured line, so the functionals' agreement on their size shows little, and it's their changes between members that test them. The runs have a frozen core, and on our test molecules r²SCAN's 2p shifts of Al, Si, P and S were on average 6 to 7% larger than all-electron PySCF's, by up to 0.6 eV, and some metals' were off by as large a share or more. A small shift whose initial- and final-state parts nearly cancel can be off by a larger one. A member with unlike atoms of an element gives the sort that its note names. Unless the quantity names an element, that atom can be of another element from one member to the next, as the one that binds comes first. Outside metals each face has its own zero, its vacuum level, so a change of binding energy between faces includes that of their potentials, and spectra wouldn't show it as it stands. Members can differ in their site and coverage, and their own records have the known errors."], "members": [{"member": "ZrCl4", "note": "3d5/2 of Zr in ZrCl4, bonded to 4 Cl, and to N of the surface; its sort is unchecked against measurements", "r²SCAN": 180.47, "RPBE": 180.32, "PBEsol": 180.28}, {"member": "Zr(NMe2)4", "note": "3d5/2 of Zr in Zr(NMe2)4, bonded to 4 N, and to N of the surface; its sort is unchecked against measurements", "r²SCAN": 180.46, "RPBE": 180.32, "PBEsol": 180.24}, {"member": "ZrCp(NMe2)3", "note": "3d5/2 of Zr in ZrCp(NMe2)3, bonded to 3 N and 5 C, and to N of the surface; its sort is unchecked against measurements", "r²SCAN": 180.85, "RPBE": 180.72, "PBEsol": 180.67}], "agreement": {"margin": 0.1, "all methods": {"on_each_member's_sign": {"agree": 3, "disagree": 0}, "on_each_pair's_order": {"agree": 2, "disagree": 0, "too_close_to_tell": 1}}, "RPBE against r²SCAN": {"on_each_member's_sign": {"agree": 3, "disagree": 0}, "on_each_pair's_order": {"agree": 2, "disagree": 0, "too_close_to_tell": 1}, "mean_difference": -0.14, "mean_absolute_difference_as_percent_of_the_mean_size": 0.1, "mean_absolute_difference_in_changes_between_members_as_percent_of_their_mean_size": 5.1}, "PBEsol against r²SCAN": {"on_each_member's_sign": {"agree": 3, "disagree": 0}, "on_each_pair's_order": {"agree": 2, "disagree": 0, "too_close_to_tell": 1}, "mean_difference": -0.197, "mean_absolute_difference_as_percent_of_the_mean_size": 0.1, "mean_absolute_difference_in_changes_between_members_as_percent_of_their_mean_size": 10.3}}}, {"quantity": "shift of the named atom's line from the free molecule's, in eV", "methods_and_checks": ["Plane-wave PAW DFT in VASP 6.6.1, as the difference of total energies with and without a core hole, corrected on a surface for the hole's periodic images. Each functional takes the same structure, which r²SCAN+rVV10 in our DFT code relaxed, mostly from a learned potential's proposal. Each element's binding energies are tied to one measured line, so the functionals' agreement on their size shows little, and it's their changes between members that test them. The runs have a frozen core, and on our test molecules r²SCAN's 2p shifts of Al, Si, P and S were on average 6 to 7% larger than all-electron PySCF's, by up to 0.6 eV, and some metals' were off by as large a share or more. A small shift whose initial- and final-state parts nearly cancel can be off by a larger one. A member with unlike atoms of an element gives the sort that its note names. Unless the quantity names an element, that atom can be of another element from one member to the next, as the one that binds comes first. Outside metals each face has its own zero, its vacuum level, so a change of binding energy between faces includes that of their potentials, and spectra wouldn't show it as it stands. Members can differ in their site and coverage, and their own records have the known errors."], "members": [{"member": "ZrCl4", "note": "3d5/2 of Zr in ZrCl4, bonded to 4 Cl, and to N of the surface; counted from free ZrCl4's Zr bonded to 4 Cl; its sort is unchecked against measurements", "r²SCAN": -6.17, "RPBE": -6.04, "PBEsol": -5.77}, {"member": "Zr(NMe2)4", "note": "3d5/2 of Zr in Zr(NMe2)4, bonded to 4 N, and to N of the surface; counted from free Zr(NMe2)4's Zr bonded to 4 N; its sort is unchecked against measurements", "r²SCAN": -2.05, "RPBE": -2.08, "PBEsol": -1.78}, {"member": "ZrCp(NMe2)3", "note": "3d5/2 of Zr in ZrCp(NMe2)3, bonded to 3 N and 5 C, and to N of the surface; counted from free ZrCp(NMe2)3's Zr bonded to 3 N and 5 C; its sort is unchecked against measurements", "r²SCAN": -1.9, "RPBE": -1.91, "PBEsol": -1.62}], "agreement": {"margin": 0.1, "all methods": {"on_each_member's_sign": {"agree": 3, "disagree": 0}, "on_each_pair's_order": {"agree": 3, "disagree": 0}}, "RPBE against r²SCAN": {"on_each_member's_sign": {"agree": 3, "disagree": 0}, "on_each_pair's_order": {"agree": 3, "disagree": 0}, "mean_difference": 0.03, "mean_absolute_difference_as_percent_of_the_mean_size": 1.7, "mean_absolute_difference_in_changes_between_members_as_percent_of_their_mean_size": 3.7}, "PBEsol against r²SCAN": {"on_each_member's_sign": {"agree": 3, "disagree": 0}, "on_each_pair's_order": {"agree": 3, "disagree": 0}, "mean_difference": 0.317, "mean_absolute_difference_as_percent_of_the_mean_size": 9.4, "mean_absolute_difference_in_changes_between_members_as_percent_of_their_mean_size": 3.0}}}, {"quantity": "shift from the substrate's own line, of a surface atom that the species has changed, in eV", "methods_and_checks": ["Plane-wave PAW DFT in VASP 6.6.1, as the difference of total energies with and without a core hole, corrected on a surface for the hole's periodic images. Each functional takes the same structure, which r²SCAN+rVV10 in our DFT code relaxed, mostly from a learned potential's proposal. Each element's binding energies are tied to one measured line, so the functionals' agreement on their size shows little, and it's their changes between members that test them. The runs have a frozen core, and on our test molecules r²SCAN's 2p shifts of Al, Si, P and S were on average 6 to 7% larger than all-electron PySCF's, by up to 0.6 eV, and some metals' were off by as large a share or more. A small shift whose initial- and final-state parts nearly cancel can be off by a larger one. A member with unlike atoms of an element gives the sort that its note names. Unless the quantity names an element, that atom can be of another element from one member to the next, as the one that binds comes first. Outside metals each face has its own zero, its vacuum level, so a change of binding energy between faces includes that of their potentials, and spectra wouldn't show it as it stands. Members can differ in their site and coverage, and their own records have the known errors."], "members": [{"member": "ZrCl4", "note": "2p3/2 of surface Ti bonded to 5 N, and to Cl of the species; its sort is unchecked against measurements", "r²SCAN": 0.09, "RPBE": 0.07, "PBEsol": 0.07}, {"member": "Zr(NMe2)4", "note": "2p3/2 of surface Ti bonded to 5 N, and to N of the species; the mean of 1 at -0.09 and 2 at 0.18 in r²SCAN; its sort is unchecked against measurements", "r²SCAN": 0.09, "RPBE": 0.06, "PBEsol": 0.06}, {"member": "ZrCp(NMe2)3", "note": "2p3/2 of surface Ti bonded to 5 N, and to N of the species; its sort is unchecked against measurements", "r²SCAN": 0.2, "RPBE": 0.16, "PBEsol": 0.15}], "agreement": {"margin": 0.1, "all methods": {"on_each_member's_sign": {"agree": 1, "disagree": 0, "too_close_to_tell": 2}, "on_each_pair's_order": {"agree": 0, "disagree": 0, "too_close_to_tell": 3}}, "RPBE against r²SCAN": {"on_each_member's_sign": {"agree": 1, "disagree": 0, "too_close_to_tell": 2}, "on_each_pair's_order": {"agree": 0, "disagree": 0, "too_close_to_tell": 3}, "mean_difference": -0.03, "mean_absolute_difference_as_percent_of_the_mean_size": 23.7, "mean_absolute_difference_in_changes_between_members_as_percent_of_their_mean_size": null}, "PBEsol against r²SCAN": {"on_each_member's_sign": {"agree": 1, "disagree": 0, "too_close_to_tell": 2}, "on_each_pair's_order": {"agree": 0, "disagree": 0, "too_close_to_tell": 3}, "mean_difference": -0.0333, "mean_absolute_difference_as_percent_of_the_mean_size": 26.3, "mean_absolute_difference_in_changes_between_members_as_percent_of_their_mean_size": null}}}, {"quantity": "N 1s binding energy from the Fermi level, in eV", "methods_and_checks": ["Plane-wave PAW DFT in VASP 6.6.1, as the difference of total energies with and without a core hole, corrected on a surface for the hole's periodic images. Each functional takes the same structure, which r²SCAN+rVV10 in our DFT code relaxed, mostly from a learned potential's proposal. Each element's binding energies are tied to one measured line, so the functionals' agreement on their size shows little, and it's their changes between members that test them. The runs have a frozen core, and on our test molecules r²SCAN's 2p shifts of Al, Si, P and S were on average 6 to 7% larger than all-electron PySCF's, by up to 0.6 eV, and some metals' were off by as large a share or more. A small shift whose initial- and final-state parts nearly cancel can be off by a larger one. A member with unlike atoms of an element gives the sort that its note names. Unless the quantity names an element, that atom can be of another element from one member to the next, as the one that binds comes first. Outside metals each face has its own zero, its vacuum level, so a change of binding energy between faces includes that of their potentials, and spectra wouldn't show it as it stands. Members can differ in their site and coverage, and their own records have the known errors."], "members": [{"member": "Zr(NMe2)4", "note": "1s of N in Zr(NMe2)4, bonded to 2 C and Zr, and to Ti of the surface; its own record has a doubt; its sort is unchecked against measurements. With a hole in every cell the work function is under 2 eV, so the species probably draws too many electrons.", "r²SCAN": 399.14, "RPBE": 399.07, "PBEsol": 399.16}, {"member": "ZrCp(NMe2)3", "note": "1s of N in ZrCp(NMe2)3, bonded to 2 C and Zr, and to Ti of the surface; the mean of 2 at 399.02 and 1 at 399.31 in r²SCAN; its own record has a doubt; its sort is unchecked against measurements. With a hole in every cell the work function is under 2 eV, so the species probably draws too many electrons.", "r²SCAN": 399.12, "RPBE": 399.05, "PBEsol": 399.16}], "agreement": {"margin": 0.1, "all methods": {"on_each_member's_sign": {"agree": 2, "disagree": 0}, "on_each_pair's_order": {"agree": 0, "disagree": 0, "too_close_to_tell": 1}}, "RPBE against r²SCAN": {"on_each_member's_sign": {"agree": 2, "disagree": 0}, "on_each_pair's_order": {"agree": 0, "disagree": 0, "too_close_to_tell": 1}, "mean_difference": -0.07, "mean_absolute_difference_as_percent_of_the_mean_size": 0.0, "mean_absolute_difference_in_changes_between_members_as_percent_of_their_mean_size": null}, "PBEsol against r²SCAN": {"on_each_member's_sign": {"agree": 2, "disagree": 0}, "on_each_pair's_order": {"agree": 0, "disagree": 0, "too_close_to_tell": 1}, "mean_difference": 0.03, "mean_absolute_difference_as_percent_of_the_mean_size": 0.0, "mean_absolute_difference_in_changes_between_members_as_percent_of_their_mean_size": null}}}, {"quantity": "C 1s binding energy from the Fermi level, in eV", "methods_and_checks": ["Plane-wave PAW DFT in VASP 6.6.1, as the difference of total energies with and without a core hole, corrected on a surface for the hole's periodic images. Each functional takes the same structure, which r²SCAN+rVV10 in our DFT code relaxed, mostly from a learned potential's proposal. Each element's binding energies are tied to one measured line, so the functionals' agreement on their size shows little, and it's their changes between members that test them. The runs have a frozen core, and on our test molecules r²SCAN's 2p shifts of Al, Si, P and S were on average 6 to 7% larger than all-electron PySCF's, by up to 0.6 eV, and some metals' were off by as large a share or more. A small shift whose initial- and final-state parts nearly cancel can be off by a larger one. A member with unlike atoms of an element gives the sort that its note names. Unless the quantity names an element, that atom can be of another element from one member to the next, as the one that binds comes first. Outside metals each face has its own zero, its vacuum level, so a change of binding energy between faces includes that of their potentials, and spectra wouldn't show it as it stands. Members can differ in their site and coverage, and their own records have the known errors."], "members": [{"member": "Zr(NMe2)4", "note": "1s of C in Zr(NMe2)4, bonded to 3 H and N; its own record has a doubt; its sort is unchecked against measurements. With a hole in every cell the work function is under 2 eV, so the species probably draws too many electrons.", "r²SCAN": 286.66, "RPBE": 286.54, "PBEsol": 286.45}, {"member": "ZrCp(NMe2)3", "note": "1s of C in ZrCp(NMe2)3, bonded to 3 H and N; its sort is unchecked against measurements", "r²SCAN": 286.31, "RPBE": 286.19, "PBEsol": 286.1}], "agreement": {"margin": 0.1, "all methods": {"on_each_member's_sign": {"agree": 2, "disagree": 0}, "on_each_pair's_order": {"agree": 1, "disagree": 0}}, "RPBE against r²SCAN": {"on_each_member's_sign": {"agree": 2, "disagree": 0}, "on_each_pair's_order": {"agree": 1, "disagree": 0}, "mean_difference": -0.12, "mean_absolute_difference_as_percent_of_the_mean_size": 0.0, "mean_absolute_difference_in_changes_between_members_as_percent_of_their_mean_size": 0.0}, "PBEsol against r²SCAN": {"on_each_member's_sign": {"agree": 2, "disagree": 0}, "on_each_pair's_order": {"agree": 1, "disagree": 0}, "mean_difference": -0.21, "mean_absolute_difference_as_percent_of_the_mean_size": 0.1, "mean_absolute_difference_in_changes_between_members_as_percent_of_their_mean_size": 0.0}}}]}